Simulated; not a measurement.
{"formula": "SrAgAl2", "space_group": "R3m", "property": "Bader charges", "method": {"name": "r²SCAN, with Bader's analysis of the density", "program": "our DFT code", "known_error": "In our tests on over 100 crystals, our DFT code's and VASP's mean charges of an element differed by 0.01 e in the median, and by about 0.3 e at most, in perchlorates, where our DFT code's match a calculation with all the electrons."}, "notes": ["Sites are numbered by element in the order of the structure's list, and are given only where an element's atoms differ by 0.05 e or more.", "A Bader charge is not an oxidation state: in a salt it's usually smaller, and in an alloy it also counts how the atoms share the space.", "Our own script averages the atoms' charges, and gives any maximum of the density on a bond between two like atoms of a non-metal or metalloid to those atoms.", "Electrons between the atoms, as in an electride, count as an atom's unless the density has a maximum there."], "values": {"mean_charges_e": {"Sr": 1.36, "Ag": -1.93, "Al": 0.28}, "charges_of_unlike_sites_e": {"Al1": 0.58, "Al2": -0.02}, "mean_basin_volumes_Å3": {"Sr": 22.1, "Ag": 32.4, "Al": 22.6}}, "structure": {"cell": {"a": 4.465, "c": 17.334}, "sites": [["Sr", "3a", 0, 0, 0], ["Ag", "3a", 0, 0, 0.1912], ["Al", "3a", 0, 0, 0.5246], ["Al", "3a", 0, 0, 0.7979]], "relaxed_in": "r²SCAN", "starting_structure": "a calculated one from the Alexandria database"}, "ground_state": {"method": "r²SCAN", "program": "our DFT code", "energy_above_hull_meV_per_atom": 61, "magnetic_order": "none"}, "run_times": {"this_property": ["Our DFT code, r²SCAN single point with Bader charges (4 atoms, 2,560 k-points): 12 s on 4 vCPUs (AMD EPYC)."]}}